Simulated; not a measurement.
{"formula": "CaCrFeC2", "space_group": "I-4m2", "property": "relaxed structure and formation energy", "method": {"name": "r²SCAN", "program": "dft", "known_error": "On magnetic metals in our tests, it missed measured formation enthalpies by 0.08 eV per atom and volumes by 2% on average. Its competing phases and elements may have used any of our builds. Put on one zero, their energies agreed within 0.13 meV per atom in nine of ten, but about one magnetic run in fifty ended in another state."}, "notes": ["A learned potential took the relaxation's first steps, and DFT finished it. No distortion of lower symmetry was looked for, except any that an order of spins or orbitals brings, so the crystal may be unstable against one.", "The hull is built from a list of measured and predicted phases of these elements, in the same method. Most of those were relaxed by a learned potential and then loosely by DFT, which in a few left the potential's cell as it was.", "In our tests the cohesive energies of 22 transition metals missed by 0.4 eV per atom on average, and a compound carries its elements' errors in proportion.", "The states at the Fermi level are averaged over about 0.1 eV.", "Our list of phases has no other structure of this formula, so none was compared.", "r²SCAN puts the magnetic metals Cr, Fe and Co too low in energy beside many of their compounds, so one that has been made can seem unstable, most of all where that element is among its competing phases. In our tests, the formation energies of CoSb, Co₂P, Zr₂Co, HfCo₂, FeGe, FeSi and Cr₃Si lay about 0.1 to 0.2 eV per atom above measured ones, but those of Pt's alloys with Cr or Fe (CrPt₃, FePt, FePt₃ and Fe₃Pt) lay about as far below.", "r²SCAN can give a metal moments that are too large, or that the real one lacks, and can choose the wrong order."], "structure": {"cell": {"a": 3.502, "c": 10.18}, "sites": [["Ca", "2a", 0, 0, 0], ["Cr", "2c", 0, 0.5, 0.25], ["Fe", "2d", 0, 0.5, 0.75], ["C", "4e", 0, 0, 0.3354]], "relaxed_in": "r²SCAN", "before_relaxation": {"source": "a calculated one from the Alexandria database", "space_group": "I-4m2", "cell": {"a": 3.563, "c": 10.035}, "sites": [["Ca", "2a", 0, 0, 0], ["Cr", "2c", 0, 0.5, 0.25], ["Fe", "2d", 0, 0.5, 0.75], ["C", "4e", 0, 0, 0.3271]]}}, "values": {"formation_energy_eV_per_atom": -0.011, "energy_above_hull_meV_per_atom": 130, "cohesive_energy_eV_per_atom": 5.1, "band_gap_eV": 0.0, "states_at_fermi_level_per_eV_per_atom": 0.4, "unenhanced_sommerfeld_coefficient_mJ_per_K2_per_mol_of_atoms": 0.93, "density_g_per_cm3": 4.57, "volume_Å3_per_atom": 12.48, "magnetic_order": "antiferromagnetic", "kind_of_order_is_decided_in_this_method": true, "net_moment_μB_per_formula_unit": 0.0, "dimensions_of_bonding": 3, "is_polar": false, "nearest_neighbours_Å": {"Cr–C": 1.95, "Fe–C": 1.95, "Ca–C": 2.99}, "neighbours": {"Ca": "8 C at 2.99 Å, 4 Cr at 3.09 Å and 4 Fe at 3.09 Å [CaC₈ cube; 2 more C at 3.41 Å]", "Cr": "4 C at 1.95 Å, 4 Fe at 2.48 Å and 4 Ca at 3.09 Å [CrC₄ tetrahedron, angles 101 to 127°]", "Fe": "4 C at 1.95 Å, 4 Cr at 2.48 Å and 4 Ca at 3.09 Å [FeC₄ tetrahedron, angles 101 to 127°]", "C": "2 Cr at 1.95 Å, 2 Fe at 1.95 Å and 4 Ca at 2.99 Å"}, "shortest_distances_of_other_pairs_Å": {"Ca–Ca": 3.5, "Cr–Cr": 3.5, "Fe–Fe": 3.5}, "lowest_mixture_of_other_formulas": [{"formula": "Ca2C3", "space_group": "C2/m", "share_of_atoms": 0.5, "formation_energy_eV_per_atom": -0.28, "structure_is_from": "our own calculations"}, {"formula": "Cr3C2", "space_group": "Pnma", "share_of_atoms": 0.25, "formation_energy_eV_per_atom": -0.004, "structure_is_from": "the Materials Project"}, {"formula": "Fe", "share_of_atoms": 0.2}, {"formula": "Cr", "share_of_atoms": 0.05}], "energy_above_that_mixture_meV_per_atom": 130}, "notes_on_the_results": {"notes": ["Through its 8 C, Ca shares faces with 4 Ca, edges with 4 Ca, 4 Cr and 4 Fe, and corners with 8 Cr and 8 Fe. Through its 4 C, Cr shares edges with 4 Ca and 4 Fe, and corners with 8 Ca and 4 Cr (Cr–C–Cr 127°). Through its 4 C, Fe shares edges with 4 Ca and 4 Cr, and corners with 8 Ca and 4 Fe (Fe–C–Fe 127°).", "The formation energy is relative to fcc Ca, antiferromagnetic bcc Cr, ferromagnetic bcc Fe and graphite."]}, "run_times": {"relaxation_and_ground_state": ["The learned potential PET-OMat, first guess at the structure, which DFT may not use (5 atoms): 12 s on 4 vCPUs (Intel Xeon).", "r²SCAN single point, 18 runs: from 3 s (5 atoms, 147 k-points, spin-polarised) to 30 s (10 atoms, 400 k-points, spin-polarised, light settings) on 4 vCPUs, summing to 3.9 min.", "r²SCAN single point, 7 runs (spin-polarised): from 10 s (10 atoms, 784 k-points) to 36 s (20 atoms, 256 k-points, light settings) on 16 vCPUs, summing to 1.9 min.", "r²SCAN relaxation, 2 runs (5 atoms, 576 k-points, spin-polarised): 13 s (7 steps) and 16 s (9 steps) on 4 vCPUs (AMD EPYC).", "r²SCAN relaxation, 2 runs (10 atoms, spin-polarised): 16 s (256 k-points, 8 steps) and 16 s (784 k-points, 5 steps) on 16 vCPUs (AMD EPYC).", "r²SCAN single point with band energies (10 atoms, 784 k-points, bands at 168 k-points, spin-polarised): 23 s on 16 vCPUs (AMD EPYC).", "Together these used 63 vCPU-minutes."]}}